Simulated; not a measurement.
{"material": "amorphous Sc₀.₉Al₀.₁O₁.₅ on monolayer WSe₂", "family": "amorphous insulators on monolayer channels", "design": {"channel": "WSe2", "host": "Sc", "guest": "Al", "share": 0.1, "nitrogen": 0}, "what": "one periodic stack of amorphous Sc₀.₉Al₀.₁O₁.₅ and monolayer WSe₂, with two interfaces", "formula": "Al5Sc45W12H8O79Se24", "method": "A stack is periodic, with one perfect trigonal prismatic sheet of 12 formula units between the two faces of a film of the insulator. The film was melted and quenched alone by the learned potential PET-MAD, with every mass set to 25 u, and four hydrogens on each face, which extra anions balance (two H₂O in an oxide). Restraints kept it within 21 Å, the anions apart, and each hydrogen on an anion near its face. That potential, with D3's dispersion, laid the sheet on the film and set the stack's height. Then r²SCAN+rVV10 relaxed its atoms for up to about eight steps at Γ, and r²SCAN at one other k-point lined up the sheet and the film's middle by the potentials at their atoms. The insulator's edges are medians over 6 cells of the glass alone, which PET-MAD quenched and r²SCAN relaxed. They are from PBE0 with 1/ε∞ of exact exchange, in one snapshot of PET-MAD's zero-point and 300 K vibrations. The sheet is cut from the 2H crystal, as r²SCAN+rVV10 relaxes that. Its edges are the free sheet's in HSE06, each moved as spin–orbit coupling moves r²SCAN's. The code is our DFT code, but for the crystal, the spin–orbit shifts and the glass's ε∞, which are VASP's.", "check_against_measurements": {"summary": "This method failed its check, against 20 barriers for holes by photoemission on MoS₂ and WS₂ of one or more layers. A change of insulator was 1.31 eV off (root mean square), where 0.5 was allowed and predicting no change gives 1.28. The values were 1.0 eV off, and the worst, one each of TiO₂ and ZnO, 2.5 eV. Three changes of channel on silica were 0.95 eV off, against 0.57. Six conduction edges by internal photoemission were from 0.4 eV too low to 1.4 eV too high. These figures are from before hydrogen was tethered to the anions in the melt. The channel's gap, which the barrier for electrons subtracts, is unchecked, as are the density, the permittivity and the bonds.", "properties": {}}, "caveats": ["The barriers rest on the dipoles of the film's faces, which the potential and the assumed amount of hydrogen set, and the standard errors leave that out. The potential feels no long-range field, and nothing keeps a film unpolarised. So a stack's barriers are for the film's middle, between faces whose own can differ by 2 eV. An insulator that is grown on a sheet may meet it quite differently, and its screening of the sheet's gap isn't included.", "A stack has a gap if r²SCAN gives it over 0.3 eV at its one k-point. The others are averaged in, and the mean is unsound if they are the majority.", "By our own rule, a cell is partly crystallised if its cations' strongest Bragg peak is over half a perfect crystal's. Glassy ones have 0.15 to 0.4 of it, and some lie between.", "The hybrid's gaps of these glasses can miss those of real films by about 2 eV either way. Silica's is 9.9 eV against a measured 8.9 (Afanas'ev and Stesmans, 2000).", "The quick quench leaves defects in some films, such as molecules of water, or silicon with under four anions."], "this_stack": {"electron_barrier_ev": 2.747, "hole_barrier_ev": 1.45, "r2scan_gap_at_one_k_point_ev": 2.008}, "mean_of_all_stacks": {"electron_barrier_ev": 2.127, "hole_barrier_ev": 2.07, "percent_with_a_gap": 100.0}, "partly_crystallised": false, "strongest_bragg_peak_of_the_cations": 0.28, "closest_pair_across_without_hydrogen": {"atoms": "Se–O", "angstrom": 2.71}, "hydrogens_on_no_anion": 0, "oxygens_with_two_or_more_hydrogens": 0, "quench_ps": 14.4, "structure_from_learned_potential": {"lattice_angstrom": [[11.424, 0.0, 0.0], [-5.712, 9.894, 0.0], [0.0, 0.0, 22.803]], "sites_fractional": [["W", 0.1644, 0.6424, 0.0663], ["Se", 0.8341, 0.3107, 0.996], ["Se", 0.8338, 0.3107, 0.1408], ["W", 0.3311, 0.9756, 0.0679], ["Se", 0.9982, 0.6427, 0.9936], ["Se", 0.0002, 0.6438, 0.1404], ["W", 0.1662, 0.1436, 0.0672], ["Se", 0.8342, 0.81, 0.9946], ["Se", 0.8331, 0.81, 0.1383], ["W", 0.3332, 0.4758, 0.0666], ["Se", 0.0018, 0.1451, 0.9932], ["Se", 0.9992, 0.1428, 0.1401], ["W", 0.4988, 0.8081, 0.0667], ["Se", 0.1664, 0.476, 0.9937], ["Se", 0.1664, 0.4771, 0.1387], ["W", 0.4985, 0.3106, 0.0678], ["Se", 0.1669, 0.9769, 0.9942], ["Se", 0.1656, 0.977, 0.1407], ["W", 0.6652, 0.6417, 0.0668], ["Se", 0.333, 0.3091, 0.9939], ["Se", 0.3322, 0.3105, 0.1408], ["W", 0.8364, 0.9787, 0.0657], ["Se", 0.4999, 0.6419, 0.993], ["Se", 0.4993, 0.6426, 0.14], ["W", 0.6668, 0.1443, 0.0683], ["Se", 0.3323, 0.81, 0.9944], ["Se", 0.3316, 0.8074, 0.139], ["W", 0.8335, 0.4776, 0.0677], ["Se", 0.498, 0.1423, 0.996], ["Se", 0.4988, 0.1437, 0.1401], ["W", 0.0011, 0.81, 0.0671], ["Se", 0.6655, 0.4744, 0.9948], ["Se", 0.666, 0.477, 0.1405], ["W", 0.0005, 0.3095, 0.0672], ["Se", 0.6655, 0.9776, 0.9947], ["Se", 0.6695, 0.9755, 0.1381], ["O", 0.1629, 0.1132, 0.7228], ["Al", 0.1593, 0.793, 0.3441], ["Sc", 0.2523, 0.2376, 0.7951], ["Sc", 0.2745, 0.1519, 0.33], ["O", 0.6131, 0.5667, 0.3319], ["Sc", 0.4375, 0.55, 0.3168], ["O", 0.8022, 0.8353, 0.7731], ["O", 0.1843, 0.3502, 0.7461], ["O", 0.2535, 0.5057, 0.278], ["O", 0.4699, 0.5446, 0.7069], ["Sc", 0.7248, 0.7715, 0.3543], ["O", 0.8402, 0.3603, 0.7784], ["O", 0.6531, 0.9102, 0.5427], ["Sc", 0.5658, 0.4456, 0.6969], ["O", 0.9594, 0.3505, 0.6825], ["Sc", 0.7403, 0.6984, 0.4863], ["O", 0.8971, 0.0965, 0.6235], ["O", 0.4845, 0.0955, 0.5482], ["Sc", 0.4684, 0.9081, 0.5259], ["O", 0.9043, 0.658, 0.5061], ["O", 0.445, 0.2999, 0.636], ["O", 0.3291, 0.2703, 0.5103], ["Sc", 0.8963, 0.5658, 0.4195], ["O", 0.4373, 0.5354, 0.559], ["Sc", 0.5615, 0.3894, 0.3806], ["O", 0.8036, 0.1785, 0.5186], ["Sc", 0.2244, 0.3682, 0.5601], ["O", 0.8065, 0.9002, 0.2754], ["O", 0.5486, 0.0022, 0.3387], ["Sc", 0.6978, 0.2085, 0.3523], ["O", 0.7545, 0.6492, 0.8714], ["Sc", 0.5555, 0.2002, 0.6255], ["Sc", 0.265, 0.1066, 0.6538], ["O", 0.7669, 0.6075, 0.6899], ["O", 0.2801, 0.7532, 0.3697], ["O", 0.0591, 0.6279, 0.3109], ["Al", 0.1292, 0.6823, 0.7582], ["O", 0.3596, 0.3443, 0.3611], ["O", 0.0411, 0.1786, 0.4901], ["O", 0.4439, 0.8318, 0.6125], ["O", 0.3515, 0.4168, 0.8359], ["Sc", 0.7591, 0.0009, 0.4676], ["O", 0.1627, 0.5627, 0.7919], ["O", 0.1182, 0.6539, 0.681], ["O", 0.2092, 0.922, 0.6247], ["O", 0.3841, 0.733, 0.4783], ["Sc", 0.4307, 0.6413, 0.6347], ["O", 0.6234, 0.7698, 0.4327], ["O", 0.15, 0.689, 0.5508], ["Al", 0.7733, 0.713, 0.6295], ["O", 0.7941, 0.1527, 0.2922], ["O", 0.5829, 0.9988, 0.4519], ["Sc", 0.7541, 0.1671, 0.7229], ["O", 0.2397, 0.4403, 0.4781], ["Sc", 0.8742, 0.2575, 0.596], ["O", 0.5729, 0.5062, 0.4627], ["O", 0.6744, 0.9679, 0.7187], ["Sc", 0.6495, 0.2131, 0.4899], ["O", 0.8242, 0.1947, 0.407], ["O", 0.6488, 0.3428, 0.5583], ["O", 0.9594, 0.6357, 0.769], ["O", 0.0587, 0.5306, 0.4263], ["O", 0.3626, 0.5848, 0.3854], ["Sc", 0.9765, 0.3314, 0.4662], ["O", 0.1179, 0.9738, 0.5155], ["Sc", 0.0685, 0.8121, 0.5653], ["O", 0.0859, 0.3218, 0.3809], ["O", 0.198, 0.0889, 0.41], ["Sc", 0.4796, 0.8258, 0.3938], ["Sc", 0.6458, 0.3173, 0.7968], ["Sc", 0.6794, 0.951, 0.6254], ["O", 0.6054, 0.1209, 0.7838], ["Sc", 0.9957, 0.0374, 0.5574], ["O", 0.6634, 0.2406, 0.8803], ["Sc", 0.2008, 0.7203, 0.4639], ["Sc", 0.313, 0.8467, 0.6688], ["Sc", 0.0053, 0.9169, 0.4341], ["O", 0.8764, 0.9772, 0.3878], ["O", 0.0746, 0.7805, 0.4096], ["O", 0.2503, 0.8515, 0.76], ["Al", 0.8077, 0.4994, 0.5461], ["O", 0.9303, 0.8453, 0.6083], ["Sc", 0.0632, 0.2003, 0.6847], ["Sc", 0.8798, 0.0144, 0.8119], ["O", 0.4546, 0.9657, 0.8613], ["Sc", 0.4253, 0.0211, 0.283], ["O", 0.241, 0.4938, 0.6288], ["O", 0.5098, 0.9631, 0.2255], ["Sc", 0.9376, 0.1486, 0.3431], ["O", 0.4183, 0.2117, 0.7937], ["O", 0.6674, 0.334, 0.7021], ["O", 0.8286, 0.4111, 0.4826], ["O", 0.6282, 0.4869, 0.789], ["O", 0.4751, 0.2043, 0.3103], ["O", 0.3097, 0.9133, 0.4784], ["Sc", 0.604, 0.7803, 0.7391], ["Sc", 0.1725, 0.5282, 0.3579], ["Sc", 0.3999, 0.032, 0.7768], ["O", 0.6927, 0.1425, 0.6377], ["O", 0.7048, 0.5891, 0.5723], ["Sc", 0.5119, 0.4087, 0.5433], ["Sc", 0.0217, 0.3733, 0.7692], ["Sc", 0.2085, 0.275, 0.4356], ["O", 0.4183, 0.0584, 0.6878], ["O", 0.8921, 0.4827, 0.6085], ["O", 0.8305, 0.7158, 0.4079], ["Sc", 0.8118, 0.6701, 0.7827], ["O", 0.754, 0.0333, 0.8615], ["Sc", 0.3345, 0.5514, 0.7683], ["Al", 0.6316, 0.0763, 0.8559], ["Sc", 0.4322, 0.5885, 0.4696], ["O", 0.515, 0.68, 0.8155], ["Sc", 0.8708, 0.4894, 0.6972], ["O", 0.2279, 0.9449, 0.305], ["O", 0.9247, 0.1627, 0.757], ["O", 0.5538, 0.7728, 0.3178], ["O", 0.7486, 0.4067, 0.3676], ["O", 0.8646, 0.8995, 0.4974], ["O", 0.5148, 0.2229, 0.4361], ["Sc", 0.5387, 0.5466, 0.8545], ["O", 0.4013, 0.723, 0.7156], ["O", 0.0809, 0.1095, 0.8469], ["Sc", 0.1012, 0.5444, 0.6085], ["Sc", 0.3306, 0.0924, 0.4822], ["O", 0.0454, 0.3814, 0.5543], ["O", 0.0977, 0.1354, 0.294], ["Sc", 0.6466, 0.9551, 0.2731], ["O", 0.6541, 0.7637, 0.6492], ["O", 0.1578, 0.1865, 0.6111], ["H", 0.2135, 0.4833, 0.2395], ["H", 0.0447, 0.0531, 0.272], ["H", 0.9938, 0.5996, 0.28], ["H", 0.8191, 0.8642, 0.2391], ["H", 0.7269, 0.2897, 0.9112], ["H", 0.8028, 0.7106, 0.903], ["H", 0.4062, 0.8843, 0.8837], ["H", 0.0878, 0.1254, 0.8887]]}, "structure_after_r2scan": {"lattice_angstrom": [[11.424, 0.0, 0.0], [-5.712, 9.894, 0.0], [0.0, 0.0, 22.803]], "sites_fractional": [["W", 0.1648, 0.6116, 0.0683], ["Se", 0.832, 0.2791, 0.9969], ["Se", 0.8319, 0.2795, 0.1425], ["W", 0.3319, 0.9455, 0.0697], ["Se", 0.9978, 0.6124, 0.9956], ["Se", 0.9992, 0.6117, 0.1425], ["W", 0.1647, 0.1119, 0.0692], ["Se", 0.8337, 0.7806, 0.9976], ["Se", 0.8319, 0.7786, 0.1419], ["W", 0.3307, 0.4448, 0.0684], ["Se", 0.9985, 0.1121, 0.9956], ["Se", 0.9984, 0.1127, 0.1425], ["W", 0.4967, 0.7779, 0.0692], ["Se", 0.1646, 0.445, 0.9948], ["Se", 0.1645, 0.4451, 0.1414], ["W", 0.498, 0.2793, 0.0686], ["Se", 0.1656, 0.9455, 0.996], ["Se", 0.1657, 0.9463, 0.1431], ["W", 0.6645, 0.6114, 0.0691], ["Se", 0.3307, 0.2779, 0.9952], ["Se", 0.3314, 0.279, 0.1423], ["W", 0.8325, 0.9468, 0.069], ["Se", 0.4986, 0.6116, 0.9951], ["Se", 0.4971, 0.6109, 0.1423], ["W", 0.6633, 0.1127, 0.0695], ["Se", 0.3315, 0.7792, 0.9956], ["Se", 0.3304, 0.7776, 0.1426], ["W", 0.8312, 0.4462, 0.0692], ["Se", 0.4964, 0.1113, 0.9963], ["Se", 0.4976, 0.1141, 0.1426], ["W", 0.0003, 0.7792, 0.0696], ["Se", 0.6646, 0.4458, 0.9955], ["Se", 0.6642, 0.445, 0.1426], ["W", 0.9988, 0.2788, 0.0688], ["Se", 0.6636, 0.9454, 0.9963], ["Se", 0.6653, 0.9455, 0.1411], ["O", 0.1644, 0.1283, 0.7212], ["Al", 0.1565, 0.8043, 0.3428], ["Sc", 0.2487, 0.2473, 0.7952], ["Sc", 0.2804, 0.1576, 0.3289], ["O", 0.6138, 0.5744, 0.3331], ["Sc", 0.442, 0.5645, 0.3163], ["O", 0.7986, 0.8406, 0.7741], ["O", 0.1832, 0.3619, 0.7471], ["O", 0.2532, 0.5011, 0.2756], ["O", 0.4699, 0.5542, 0.7067], ["Sc", 0.7285, 0.7796, 0.3534], ["O", 0.837, 0.3661, 0.7797], ["O", 0.6556, 0.9236, 0.5423], ["Sc", 0.5638, 0.4532, 0.6968], ["O", 0.9601, 0.3629, 0.6822], ["Sc", 0.7423, 0.7093, 0.4862], ["O", 0.8966, 0.1077, 0.6229], ["O", 0.4857, 0.1059, 0.5484], ["Sc", 0.4677, 0.9187, 0.5268], ["O", 0.9057, 0.6681, 0.5056], ["O", 0.4446, 0.3093, 0.6348], ["O", 0.3248, 0.2787, 0.511], ["Sc", 0.8974, 0.5738, 0.4192], ["O", 0.4362, 0.5446, 0.5573], ["Sc", 0.5612, 0.4, 0.3838], ["O", 0.8046, 0.1887, 0.5167], ["Sc", 0.2248, 0.3763, 0.5584], ["O", 0.8121, 0.9101, 0.2748], ["O", 0.5762, 0.0126, 0.3408], ["Sc", 0.7057, 0.2193, 0.3459], ["O", 0.7492, 0.65, 0.8717], ["Sc", 0.555, 0.2089, 0.625], ["Sc", 0.2639, 0.1172, 0.6523], ["O", 0.765, 0.6156, 0.6894], ["O", 0.3109, 0.8137, 0.3588], ["O", 0.0665, 0.6348, 0.312], ["Al", 0.1282, 0.6923, 0.7578], ["O", 0.3623, 0.3534, 0.361], ["O", 0.0393, 0.1873, 0.4874], ["O", 0.4443, 0.8398, 0.6123], ["O", 0.3501, 0.4262, 0.8362], ["Sc", 0.7595, 0.0127, 0.4657], ["O", 0.1615, 0.573, 0.7916], ["O", 0.1206, 0.6657, 0.6808], ["O", 0.2098, 0.9319, 0.6237], ["O", 0.3852, 0.7465, 0.476], ["Sc", 0.4304, 0.6485, 0.634], ["O", 0.6259, 0.7818, 0.4314], ["O", 0.1441, 0.6886, 0.5511], ["Al", 0.7731, 0.7212, 0.6286], ["O", 0.8038, 0.1649, 0.2868], ["O", 0.5801, 0.0127, 0.4531], ["Sc", 0.7534, 0.1769, 0.7229], ["O", 0.2392, 0.4489, 0.4753], ["Sc", 0.8709, 0.2671, 0.5944], ["O", 0.5711, 0.518, 0.4618], ["O", 0.6788, 0.978, 0.7203], ["Sc", 0.6486, 0.2231, 0.4883], ["O", 0.8276, 0.2027, 0.404], ["O", 0.6508, 0.3528, 0.5578], ["O", 0.9575, 0.6419, 0.7685], ["O", 0.0636, 0.5405, 0.4238], ["O", 0.3598, 0.6043, 0.3831], ["Sc", 0.9778, 0.3388, 0.4652], ["O", 0.1147, 0.9867, 0.5147], ["Sc", 0.0738, 0.8241, 0.563], ["O", 0.0883, 0.3287, 0.3779], ["O", 0.2003, 0.0963, 0.4095], ["Sc", 0.4872, 0.8374, 0.3928], ["Sc", 0.6429, 0.3253, 0.7969], ["Sc", 0.6808, 0.9605, 0.6252], ["O", 0.602, 0.1292, 0.7826], ["Sc", 0.9925, 0.0467, 0.5566], ["O", 0.6572, 0.2454, 0.8815], ["Sc", 0.199, 0.7252, 0.4666], ["Sc", 0.3131, 0.8561, 0.6686], ["Sc", 0.0062, 0.9261, 0.4334], ["O", 0.8811, 0.9854, 0.3864], ["O", 0.0776, 0.7855, 0.4099], ["O", 0.25, 0.8607, 0.7601], ["Al", 0.8094, 0.5097, 0.5458], ["O", 0.9295, 0.8524, 0.6059], ["Sc", 0.0662, 0.2181, 0.6831], ["Sc", 0.8737, 0.0231, 0.8095], ["O", 0.4499, 0.9729, 0.8621], ["Sc", 0.4122, 0.9925, 0.2983], ["O", 0.2404, 0.4971, 0.6299], ["O", 0.4955, 0.9555, 0.2317], ["Sc", 0.9403, 0.1532, 0.3396], ["O", 0.4174, 0.2231, 0.793], ["O", 0.6673, 0.3428, 0.7021], ["O", 0.8323, 0.4215, 0.4826], ["O", 0.6259, 0.4949, 0.788], ["O", 0.4721, 0.1879, 0.317], ["O", 0.2948, 0.9147, 0.4889], ["Sc", 0.6031, 0.7881, 0.7386], ["Sc", 0.168, 0.5244, 0.3555], ["Sc", 0.3974, 0.043, 0.7758], ["O", 0.6917, 0.1506, 0.6377], ["O", 0.7041, 0.5977, 0.5712], ["Sc", 0.5112, 0.4157, 0.5414], ["Sc", 0.0195, 0.3831, 0.7703], ["Sc", 0.2099, 0.2813, 0.4336], ["O", 0.4169, 0.0683, 0.6873], ["O", 0.8912, 0.4902, 0.6084], ["O", 0.833, 0.7242, 0.4077], ["Sc", 0.8098, 0.6769, 0.7825], ["O", 0.7509, 0.043, 0.8611], ["Sc", 0.3326, 0.5618, 0.7682], ["Al", 0.6264, 0.0828, 0.8544], ["Sc", 0.4308, 0.5989, 0.4682], ["O", 0.5132, 0.6899, 0.8152], ["Sc", 0.869, 0.4981, 0.6968], ["O", 0.2115, 0.9526, 0.3022], ["O", 0.9257, 0.1748, 0.7556], ["O", 0.5576, 0.7773, 0.3152], ["O", 0.7463, 0.4125, 0.3696], ["O", 0.863, 0.9096, 0.4957], ["O", 0.5076, 0.2384, 0.442], ["Sc", 0.537, 0.5556, 0.8533], ["O", 0.4016, 0.7324, 0.7148], ["O", 0.0743, 0.1156, 0.8448], ["Sc", 0.0995, 0.5483, 0.6104], ["Sc", 0.3268, 0.1003, 0.4841], ["O", 0.0456, 0.3877, 0.5541], ["O", 0.1101, 0.1591, 0.29], ["Sc", 0.6509, 0.9614, 0.2706], ["O", 0.6543, 0.7724, 0.6486], ["O", 0.1561, 0.1954, 0.6096], ["H", 0.2038, 0.411, 0.2598], ["H", 0.0674, 0.0791, 0.2655], ["H", 0.0331, 0.6162, 0.2724], ["H", 0.8328, 0.8741, 0.2406], ["H", 0.7365, 0.2981, 0.9051], ["H", 0.7974, 0.7189, 0.9007], ["H", 0.4077, 0.8776, 0.8699], ["H", 0.0803, 0.1249, 0.8869]]}, "definitions": "The barrier for holes is the channel's valence edge less the insulator's, and that for electrons is the insulator's conduction edge less the channel's. By our own rule, the glass's valence edge passes over one filled level for every 20 anions, which in oxides usually puts it 0.2 to 0.7 eV under the highest, and with nitrogen can put it further. Its conduction edge passes over up to as many empty levels that are spread over fewer than ten atoms.", "run_times": ["r²SCAN and HSE06 on the channel in our DFT code, 2 runs (3 to 12 atoms): 24 to 45 s each on 16 vCPUs (AMD EPYC, Intel Xeon).", "melt, quench and vibrations of the glass with PET-MAD, 6 runs (105 atoms): 1,690 to 1,758 s each on 4 vCPUs (AMD EPYC).", "r²SCAN relaxation of the glass in our DFT code, 6 runs (105 atoms): 90 to 302 s each on 16 vCPUs (AMD EPYC, Intel Xeon).", "levels of the glass in our DFT code, once with HSE06 and twice with dielectric-dependent PBE0, 6 runs (105 atoms): 228 to 776 s each on 16 vCPUs (AMD EPYC, Intel Xeon).", "melt and quench of the film with PET-MAD, 16 runs (137 atoms): 1,445 to 3,512 s each on 4 vCPUs (AMD EPYC).", "relaxation of the sheet on the film with PET-MAD and D3, 16 runs (173 atoms): 386 to 1,202 s each on 4 vCPUs (AMD EPYC).", "r²SCAN+rVV10 relaxation of the stack in our DFT code, 16 runs (173 atoms): 85 to 208 s each on 16 vCPUs (AMD EPYC, Intel Xeon)."]}